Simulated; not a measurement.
{"formula": "SnAs", "space_group": "I4mm", "property": "optical response and colour of a metal", "method": {"name": "r²SCAN+rVV10", "program": "dft", "known_error": "In our tests on 21 metals, its reflectance near 633 nm missed the measured one by 4 percentage points in the median, but by 19 to 28 in copper, TiN and AuAl₂, and in an earlier test by 38 in VN."}, "notes": ["The spectrum is that of independent particles, without local fields or spin–orbit coupling. The free electrons' damping isn't calculated, but taken as 0.1 eV. The transitions between bands are smeared by 0.1 eV, and their lifetimes, which would smooth peaks and dips, are left out.", "A reflectance is a flat surface's at normal incidence, and the colour is that of its mirror reflection in daylight. They and ε are means over polarisations. The film is free-standing and has that mean ε, and the sunlight is AM1.5G. The sphere is far smaller than the wavelength, and a value for a range is a mean over photon energy.", "The lowest plasmon is taken as the first energy at which ε₁ rises through zero with an ε₂ under 2, or under 5 if that zero is sharp. The strongest peak of energy loss can lie far higher. Over 8 eV ε₁ often grazes zero, so the plasmon can be many eV wide, and another zero could have counted. Its energy hasn't been tested against measurement."], "values": {"unscreened_plasma_energy_of_free_electrons_eV": 7.28, "least_unscreened_plasma_energy_over_polarisations_eV": 2.72, "polarisation_of_plasmon_and_onset": "across c", "lowest_plasmon_eV": 15.82, "interband_onset_eV": 1.18, "reflectance_percent": {"450 nm": 68, "550 nm": 64, "633 nm": 57, "650 nm": 57}, "permittivity_at_633_nm": {"ε1": 11, "ε2": 29}, "interband_ε2": {"0.5 eV": 0.0, "0.75 eV": 0.0, "1 eV": 0.08, "1.25 eV": 2.0, "1.5 eV": 7.8, "2 eV": 30, "3 eV": 19, "5 eV": 7.9}, "colour_CIELAB": {"L*": 83, "a*": -3, "b*": -4, "C*": 5}, "sunlight_absorbed_by_an_opaque_piece_percent": 37, "daylight_through_a_10_nm_film_percent": 13, "width_of_hyperbolic_range_eV": 0.71, "absorption_of_a_small_sphere_in_water_um2_per_um3": {"400 to 700 nm": 7.2, "700 to 1350 nm": 4.1}, "mean_interband_ε2_from_800_to_2500_nm": 1.7}, "structure": {"cell": {"a": 3.956, "c": 6.274}, "sites": [["Sn", "2a", 0, 0, 0], ["As", "2a", 0, 0, 0.4295]], "relaxed_in": "r²SCAN+rVV10", "starting_structure": "a calculated one from the Alexandria database"}, "ground_state": {"method": "r²SCAN+rVV10", "program": "dft", "energy_above_hull_meV_per_atom": 0, "magnetic_order": "none"}, "notes_on_the_results": {"notes": ["The free electrons' plasma energy is 7.28 eV (8.7 across c and 2.7 along c). The plasmon is given for light polarised across c, where the crystal conducts best. That polarisation's ε₁ first rises through zero at 1.47 eV, but with an ε₂ of 11 that is too damped to count as a plasmon. The lowest zero that is sharp, or has little loss, is the plasmon at 15.82 eV. By axis, the lowest plasmons are: none under 8 eV (a zero at 1.47 eV is too damped) across c and 0.61 eV along c.", "Up to 8 eV, the mean ε₂ of the transitions between bands has a local peak of 34 at 2.2 eV. For light polarised across c, the ε₂ of the transitions between bands first reaches 1 at 1.18 eV. A clear window, in which it stays under 1 just above the plasmon, is looked for only where the plasmon lies under 5 eV.", "At 633 nm, by axis, ε is 3.3 + 36i across c and 25 + 15i along c. Depending on the polarisation, it reflects 62% across c and 49% along c, a contrast of 13 points.", "Between 0.5 and 5 eV, a small sphere of it in water absorbs with its most prominent peak at 4.68 eV, where its cross-section for each volume is 80 μm² per μm³ and ε is −3.7 + 5.2i for the polarisation that absorbs most. The sphere's plasmon needs ε₁ near −3.5 and a small ε₂.", "From 0.66 eV to 1.37 eV the crystal is hyperbolic: ε₁ is negative for one polarisation and positive for another, and in both larger in size than ε₂. The loss matters least at 0.95 eV, where ε is −60 + 8.8i across c and 13 + 0.89i along c. Its lower end is set by the positive ε₁, and just beyond it ε is 2.2 + 2.6i along c. Its upper end is set by the negative ε₁, and just beyond it ε is −7.1 + 8.1i across c."]}, "run_times": {"this_property": ["r²SCAN+rVV10 single point with independent-particle optics (2 atoms, 11×11×11 k-mesh, 30 bands, k·p interpolation between the k-points): 20 s on 4 vCPUs (AMD EPYC)."]}}